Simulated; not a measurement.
{"material": "amorphous Hf₅₃Al₃₉Nb₈ oxide", "nominal_atomic_percent": {"Al": 13.71, "Hf": 18.63, "Nb": 2.81, "O": 64.85}, "how_its_cells_were_made": "The learned potential PET-MAD-S 1.6 cooled 6 melts of about 97 atoms (starting temperature 3600 to 4400 K) at 79 to 97 K/ps, with its pressure corrected to DFT's, to 45% of their starting temperature, and then to 300 K in a few ps. VASP, in r²SCAN+rVV10 without spin, then relaxed each glass's atoms and volume at 0 K. Springs kept the hot anions from pairing. So fast a quench leaves more disorder than a real glass has, and the composition may really crystallise or unmix.", "cell": "Number 6 of 6. One cell's values scatter about the glass's.", "atoms_in_the_cell": {"Al": 14, "Hf": 18, "Nb": 2, "O": 62}, "structure": {"method": "A learned potential's quench, last relaxed in r²SCAN+rVV10 by our DFT code.", "cubic_cell_side_angstrom": 10.501, "positions_angstrom": {"Al": [[6.0, 6.48, 5.69], [1.0, 0.08, 2.37], [8.08, 5.33, 1.77], [9.13, 3.57, 3.41], [8.02, 1.72, 8.57], [1.04, 4.13, 7.7], [6.39, 0.13, 9.58], [5.39, 4.7, 8.7], [3.23, 2.14, 2.07], [9.8, 4.02, 0.05], [7.66, 7.65, 3.33], [8.62, 7.54, 6.68], [0.44, 1.21, 7.31], [4.68, 9.2, 10.44]], "Hf": [[6.97, 2.68, 0.73], [9.82, 10.16, 9.99], [0.93, 2.36, 4.74], [2.69, 9.48, 8.29], [2.95, 6.17, 7.47], [4.83, 5.29, 2.81], [8.34, 0.76, 3.65], [8.32, 4.74, 7.94], [7.5, 7.25, 10.12], [5.61, 10.12, 2.5], [6.22, 9.94, 6.36], [3.69, 0.71, 4.91], [2.75, 4.45, 0.14], [4.0, 2.14, 8.99], [6.25, 3.22, 5.77], [3.25, 8.15, 4.96], [10.39, 5.97, 4.8], [0.14, 6.99, 9.77]], "Nb": [[2.82, 7.68, 1.55], [0.13, 9.2, 5.04]], "O": [[9.16, 5.72, 0.32], [7.82, 2.83, 4.42], [2.5, 3.67, 8.6], [6.43, 4.47, 1.71], [4.42, 0.01, 8.96], [6.94, 5.33, 9.33], [9.67, 0.96, 8.41], [7.79, 10.45, 5.31], [8.45, 3.14, 9.71], [9.19, 5.83, 6.34], [6.18, 1.96, 9.42], [0.37, 2.85, 6.74], [8.0, 0.61, 10.27], [4.27, 6.67, 5.89], [2.75, 2.3, 5.46], [8.71, 7.02, 8.43], [0.1, 0.63, 5.67], [2.0, 0.81, 8.03], [0.92, 3.98, 0.62], [9.92, 1.94, 3.34], [2.22, 9.3, 2.34], [3.76, 6.05, 0.95], [10.22, 4.67, 8.75], [7.09, 0.17, 7.93], [7.4, 6.99, 1.65], [3.1, 2.07, 0.31], [5.48, 1.3, 5.69], [3.41, 6.89, 3.3], [2.33, 7.97, 7.0], [2.05, 9.86, 4.98], [0.37, 0.45, 0.83], [8.75, 3.57, 1.6], [3.47, 3.87, 2.2], [1.16, 7.55, 4.63], [9.88, 8.78, 6.68], [10.1, 9.94, 3.35], [1.9, 1.45, 3.06], [4.75, 8.5, 1.58], [6.24, 8.73, 9.68], [1.85, 6.09, 9.2], [7.82, 2.92, 7.24], [9.1, 8.39, 0.05], [8.85, 5.4, 3.37], [4.77, 9.36, 4.23], [9.06, 7.72, 4.53], [1.41, 5.3, 6.4], [7.41, 9.38, 2.95], [7.0, 1.38, 2.27], [3.11, 8.54, 10.1], [4.99, 3.38, 7.53], [5.18, 4.27, 4.46], [4.71, 3.82, 10.07], [6.89, 7.92, 6.39], [0.72, 8.87, 9.09], [4.09, 9.69, 6.53], [5.42, 0.19, 0.61], [4.4, 1.2, 3.03], [4.54, 6.17, 8.55], [0.27, 4.13, 4.14], [6.69, 5.16, 6.61], [1.1, 7.12, 1.04], [6.29, 6.69, 3.96]]}}, "density": {"method": "The volume that VASP's r²SCAN+rVV10 gave after the learned potential's quench.", "known_error": "It was 4% from the measured density (root mean square) in 45 oxide glasses and dense films.", "g_per_cm3": 6.84}, "thermal_conductivity": {"method": "Calculated by the harmonic theory of Allen and Feldman, in r²SCAN+rVV10 without spin, by our plane-wave PAW DFT code. That relaxed the cell's atoms again at its volume, to 0.003 eV/Å, and found its force constants by perturbation theory, at 500 eV and Γ. They were interpolated to 4×4×4 wavevectors, with the long-ranged forces of the Born charges. A mode's diffusivity sums its couplings to the others by the heat flux, and we gave that sum's delta function a Gaussian's standard deviation of 1.3 meV, which is four spacings of the lower half of the modes. The modes have Bose–Einstein statistics, and the structure is frozen at every temperature. Anharmonicity, the long free paths of sound waves, any electrons' heat and a film's interfaces are left out.", "known_error": "It usually reads low, and it failed its check on films. For about 55 bulk oxide glasses at room temperature, it gave a median 0.8 of the measured value, and 0.65 to 1.1 for eight in ten. About a quarter of those were measured as diffusivities, which we multiplied by our own heat capacities. For 19 oxide and nitride films the median was 0.8 too, but that range was 0.5 to 1.6, and it predicted the changes between one laboratory's films no better than assuming none. In–Zn and In–Ga–Zn oxides read 0.45 to 0.75, and no oxide of Hf or Zr could be checked. Other temperatures are nearly unchecked, and the cold values can be much lower still, as Si₃N₄'s was at 100 K.", "at_300_k_w_per_m_k": 0.817, "along_x_y_and_z_at_300_k_w_per_m_k": [0.849, 0.837, 0.765], "by_temperature_w_per_m_k": {"100 K": 0.375, "150 K": 0.531, "200 K": 0.654, "250 K": 0.748, "300 K": 0.817, "400 K": 0.908, "500 K": 0.96, "600 K": 0.992}}, "dielectric_response": {"method": "Perturbation theory in r²SCAN+rVV10 by our DFT code, on a shifted 2×2×2 mesh, with the ions' part from the harmonic modes at Γ. One soft mode can dominate that part in a cell.", "known_error": "These weren't themselves checked against measurements. In 356 oxide cells both constants were a median 2% above those of a method in VASP, whose static constant erred by about 25% against measured oxides. That one was 1.6 to 1.8 times too high for five of nine films with much La or Zr, and only 0.4 to 0.6 of the four highest measured constants, those of Nb₂O₅, SrTa₂O₆, LaLuO₃ and a bismuth borate.", "electronic_dielectric_constant": 3.77, "static_dielectric_constant": 16.1, "mean_born_charges_e": {"Al": 2.96, "Hf": 4.8, "Nb": 5.56, "O": -2.24}}, "run_times": ["r²SCAN+rVV10 relaxation, perturbation theory with a field and Allen–Feldman sums in our DFT code (96 atoms): 692 s on 16 vCPUs (AMD EPYC)."]}